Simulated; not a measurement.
{"formula": "MnAm2SbO7", "space_group": "Imma", "property": "magnetic ground state among collinear orders", "method": {"name": "r²SCAN+U (U = 1.7 eV on Mn)", "program": "dft", "known_error": "On oxides and halides with a U in our tests, it told rightly whether a magnet has a net moment or is an antiferromagnet in 158 of 184, missed measured ordered moments by 0.3 μB on average, and gave an order to 10 of 11 that really have none."}, "notes": ["The moments are spins alone, and a site's is that within a sphere whose radius is about 0.4 of its atom's shortest bond.", "A label such as Am1 counts that element's sites, in the structure's order.", "The values with spin–orbit coupling rest on a further run, with no atom moved and the spins started along c. All the others leave it out.", "The polarisation is averaged over about 0.1 eV.", "Nearly all the compounds of Am from which the hull is built are copies of like elements' compounds, so a missing competing phase is likelier than usual.", "A partly filled 5f shell has several states in r²SCAN, and a calculation can end in one that is up to 0.1 eV per atom above the lowest, with another gap and another ranking of the magnetic orders. In our tests against measurement, r²SCAN bound trivalent americium too weakly, by about 0.8 eV for each Am atom, and tetravalent by 0.4. So it can make americium divalent where it really isn't.", "The moments on americium are the spins alone, without the orbital moment. In trivalent americium, the usual kind, the orbital moment cancels the spin, so americium may really have no moment."], "caution": "Some of these results are doubtful; see the notes after them.", "structure": {"cell": {"a": 7.216, "b": 7.517, "c": 10.443}, "sites": [["Mn", "4c", 0.25, 0.25, 0.25], ["Am", "4a", 0, 0, 0], ["Am", "4d", 0.25, 0.25, 0.75], ["Sb", "4b", 0, 0, 0.5], ["O", "4e", 0, 0.25, 0.1653], ["O", "4e", 0, 0.25, 0.5705], ["O", "4e", 0, 0.25, 0.8771], ["O", "16j", 0.203, 0.0319, 0.3751]], "relaxed_in": "r²SCAN+U (U = 1.7 eV on Mn)", "starting_structure": "a guess, made by putting other elements into another crystal's structure, with its cell estimated from like compounds, by learned potentials and a fit to DFT's volumes"}, "values": {"magnetic_order": "ferromagnetic", "kind_of_order_is_decided_in_this_method": false, "net_moment_μB_per_formula_unit": 16.0, "magnetisation_T": 1.32, "site_moments_μB": {"Mn": 3.7, "Am1": 5.29, "Am2": 5.29, "O1": -0.14, "O3": -0.09}, "spin_polarisation_at_fermi_level_percent": 100, "whole_band_gap_of_the_insulating_spin_eV": 4.08, "with_spin_orbit": {"sizes_of_spin_moments_μB": {"Mn": 3.74, "Am": 5.09}, "net_spin_moment_μB_per_formula_unit": 15.69}, "without_it_on_the_same_k_points": {"sizes_of_spin_moments_μB": {"Mn": 3.71, "Am": 5.29}, "net_spin_moment_μB_per_formula_unit": 16.0}, "list_of_orders": [{"order": "parallel spins", "energy_meV_per_magnetic_atom": 0}, {"order": "spins opposed in none of the Mn–Mn pairs at 3.61 Å, half of the Am1–Mn pairs at 3.69 Å, half of the Am1–Am2 pairs at 3.69 Å and none of the Am1–Am1 pairs at 3.76 Å", "energy_meV_per_magnetic_atom": 14.5}, {"order": "Am opposed to Mn (spins opposed in none of the Mn–Mn pairs at 3.61 Å, all of the Am1–Mn pairs at 3.69 Å, none of the Am1–Am2 pairs at 3.69 Å and none of the Am1–Am1 pairs at 3.76 Å)", "energy_meV_per_magnetic_atom": 19.1}, {"order": "spins opposed in all of the Mn–Mn pairs at 3.61 Å, half of the Am1–Mn pairs at 3.69 Å, half of the Am1–Am2 pairs at 3.69 Å and none of the Am1–Am1 pairs at 3.76 Å", "energy_meV_per_magnetic_atom": 45}]}, "ground_state": {"method": "r²SCAN+U", "program": "dft", "energy_above_hull_meV_per_atom": 16}, "notes_on_the_results": {"notes": ["By their coarse meshes of k-points, the list's energies can be several meV off.", "This is the lowest state found from 20 collinear starts. The list's distances and energies, per Mn or Am atom, are from rougher runs with fewer k-points, on the structure relaxed from parallel spins. With the two compared states relaxed and with the full k-points, the best other state lies 13.6 meV per Mn or Am atom higher. The list leaves out further states, from +23 up.", "The electrons with a U may settle in several states, and this is the lowest that a search found in this cell.", "It is a half-metal, with its gap in the minority spin. r²SCAN puts the filled 5f levels of americium too high and the empty ones too low, which can close a gap, and then makes its magnetic order and spin polarisation unreliable.", "The crystal comes out as a metal with its U, which suits insulators: a U favours moments, and an order of charges or orbitals that would open a gap can be missed."]}}